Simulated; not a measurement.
{"formula": "YbMnO3", "space_group": "Pnma", "property": "phonon spectrum", "method": {"name": "harmonic phonons by finite displacements in r²SCAN+U", "program": "The DFT code for the forces and phonopy 4.13 for the interpolation, with our own scripts for the force constants and sums", "known_error": "Our tests against measurement had no spectrum whose electrons changed their state."}, "notes": ["Wavevectors q are in the reciprocal axes of the conventional cell.", "The values leave out spin–orbit coupling.", "The remaining notes are on the crystal's structure and ground state.", "A real form can lie above another if it is made at high pressure or temperature. DFT can also misrank two forms, as r²SCAN puts rutile above anatase, and hcp Co above bcc.", "r²SCAN binds trivalent Yb too weakly, by about 0.6 eV for each Yb atom beyond its usual error, and divalent YbCl₂ by 0.4, in our tests against measurement. It also puts Yb's filled 4f levels too high, which narrows the gap of a compound of divalent Yb or closes it.", "r²SCAN+U can choose the wrong magnetic order, or give one to a crystal that really has none."], "caution": "Some of these results are doubtful; see the notes after them.", "structure": {"cell": {"a": 5.637, "b": 7.425, "c": 5.234}, "sites": [["Yb", "4c", 0.0755, 0.25, 0.4799], ["Mn", "4a", 0, 0, 0], ["O", "4c", 0.4638, 0.25, 0.6114], ["O", "8d", 0.1865, 0.5554, 0.7007]], "relaxed_in": "r²SCAN+U (U = 1.7 eV on Mn)", "starting_structure": "a measured one from the Crystallography Open Database"}, "values": {"has_imaginary_modes": null, "highest_frequency_cm-1": null, "mean_frequency_cm-1": null, "zero_point_energy_meV_per_atom": null, "vibrational_entropy_J_per_K_mol_atoms": null, "isochoric_heat_capacity_J_per_K_mol_atoms": null}, "ground_state": {"method": "r²SCAN+U", "program": "dft", "energy_above_hull_meV_per_atom": 25, "magnetic_order": "ferrimagnetic", "kind_of_order_is_decided_in_this_method": false}, "notes_on_the_results": {"notes": ["The spectrum isn't settled, since shifts of the atoms by about 0.003 Å changed the energy or the moments by more than harmonic forces allow.", "So the following numbers, which the forces give all the same, don't count as values. They may be far off, and show neither that the crystal is stable nor that it would distort. They were found by frozen waves at 8 distinct wavevectors, interpolated by phonopy from a superlattice that is at least 10 Å across. The lowest mode is 196i cm⁻¹ at q = (0, 1/2, 0).", "At Γ the optical modes are at 88i, 66, 94, 94, 103, 115, 117, 134, 141, 144, 152, 175, 181, 188, 199, 220, 228, 270, 271, 285, 289, 292, 297, 297, 304, 315, 316, 317, 327, 331, 334, 335, 339, 346, 348 (×2), 351, 381, 400, 401, 446, 447, 447, 463, 482, 485, 488, 495, 499, 500, 521, 525, 531, 541, 552, 558 and 563 cm⁻¹. The whole spectrum's top is 573 cm⁻¹.", "On the zone's boundary, where a wave doubles the cell, the lowest mode at each point is 196i cm⁻¹ at q = (0, 1/2, 0), 109i cm⁻¹ at q = (1/2, 0, 1/2), 29i cm⁻¹ at q = (0, 1/2, 1/2), 29i cm⁻¹ at q = (1/2, 0, 0), 48 cm⁻¹ at q = (1/2, 1/2, 0), 77 cm⁻¹ at q = (0, 0, 1/2) and 78 cm⁻¹ at q = (1/2, 1/2, 1/2).", "With every imaginary mode, which is 1.8% of all, taken as a real one of the same size, the sums over the zone give a mean frequency of 314 cm⁻¹, a zero-point energy of 58.5 meV per atom, and at 298 K an entropy of 21.6 and a heat capacity of 20.1 J/(K·mol of atoms).", "The remaining notes are on the crystal's structure and ground state.", "The crystal lies 25 meV per atom above another structure of this formula, a measured one (COD 2200581) in space group P6_3cm.", "The magnetic order is undecided, since the lowest states are too close to rank with confidence.", "The crystal comes out as a metal with its U, which suits insulators: a U favours moments, and an order of charges or orbitals that would open a gap can be missed."]}, "run_times": {"this_property": ["r²SCAN+U single point, 8 runs (20 atoms, 192 k-points, spin-polarised): 2.8 to 24 min each on 16 vCPUs (Intel Xeon), summing to 2.2 h.", "r²SCAN+U single point, 73 runs (spin-polarised): from 5.1 min (20 atoms, 192 k-points) to 79 min (40 atoms, 96 k-points) on 32 vCPUs, summing to 47 h.", "r²SCAN+U single point, with its SCF unconverged, 139 runs (spin-polarised): from 10 min (20 atoms, 192 k-points) to 2.0 h (40 atoms, 96 k-points) on 16 vCPUs, summing to 124 h.", "phonopy, phonon spectrum and thermal properties from given force constants (20 atoms): 2 s on 4 vCPUs (AMD EPYC).", "Together these used 3521 vCPU-hours."]}}